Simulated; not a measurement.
{"formula": "TlPHSe3", "space_group": "C2/m", "property": "spin–orbit splittings at the band edges", "method": {"name": "r²SCAN with spin–orbit coupling", "program": "dft", "known_error": "In our tests on 11 semiconductors with no atom heavier than tellurium, r²SCAN's split-off energies were typically 5% under the measured ones (in Carrier and Wei, arXiv:cond-mat/0403409), while its gaps are usually too narrow, and its spin splittings have had only one test against measurement (Sakano et al., arXiv:1205.3005)."}, "notes": ["The bands, and so the gap, were made self-consistent with spin–orbit coupling, with no atom moved.", "The crystal has an inversion, which with time reversal keeps every level twofold, so no band's spins are split.", "Coordinates of k are in the reciprocal axes of the conventional cell.", "The remaining notes are on the crystal's structure and ground state.", "Without spin–orbit coupling, a narrow gap in r²SCAN+rVV10 of a compound of Sb, Te, Hg or Tl can be too wide as well as too narrow."], "values": {"r²SCAN_gap_without_the_coupling_eV": 1.22, "r²SCAN_gap_with_the_coupling_eV": 1.21, "valence_top_at": "zone-boundary point k = (0, 0, 0.5)", "conduction_bottom_at": "Γ", "valence_spin_splitting_meV": 0, "valence_spin_splitting_coefficient_α_eV_Å": 0, "conduction_spin_splitting_meV": 0, "conduction_spin_splitting_coefficient_α_eV_Å": 0}, "structure": {"cell": {"a": 12.255, "b": 7.271, "c": 6.881, "beta": 107.84}, "sites": [["Tl", "4i", 0.2055, 0, 0.7095], ["P", "4i", 0.4745, 0, 0.3272], ["H", "4g", 0, 0.2641, 0], ["Se", "4i", 0.2916, 0, 0.2039], ["Se", "8j", 0.0614, 0.2497, 0.2672]], "relaxed_in": "r²SCAN+rVV10", "starting_structure": "a calculated one from the Alexandria database"}, "ground_state": {"method": "r²SCAN+rVV10", "program": "dft", "energy_above_hull_meV_per_atom": 13, "magnetic_order": "none"}, "notes_on_the_results": {"notes": ["Without the coupling, neither edge is a threefold level that lies clear of the other bands, so no split-off energy is given."]}, "run_times": {"this_property": ["r²SCAN single point, 2 runs (12 atoms): 11 s (48 k-points) and 24 s (135 k-points) on 4 vCPUs (Intel Xeon).", "r²SCAN single point with band energies (12 atoms, 48 k-points, bands at 76 k-points): 8 s on 16 vCPUs (Intel Xeon).", "r²SCAN single point with band energies (12 atoms, 48 k-points, bands at 22 k-points): 16 s on 4 vCPUs (Intel Xeon).", "r²SCAN+SOC single point with band energies (12 atoms, 48 k-points, with a search for the band edges over many further k-points): 12 s on 16 vCPUs (AMD EPYC).", "Together these used 8.7 vCPU-minutes."]}}